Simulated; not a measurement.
{"subject": "Diffusion of F along the coincidence interface of Al(111) with Ti-terminated TiN(111)", "series": ["Solutes and the host's own atoms diffusing along the coincidence interface of Al(111) with Ti-terminated TiN(111), in which the moving element changes", "Diffusion of F along interfaces of Al (fcc), in which the liner or cap changes"], "method": "Plane-wave PAW r²SCAN, at a cutoff of 570 eV, with no spin–orbit coupling, zero-point energy, tunnelling or entropy. The periodic cell has 161 sites and one defect, 10.2 Å from its images. Its size is fixed, as are the atoms at its second interface, 13.9 Å away through the Al and 9.6 Å on the other side. The perfect crystal's cell has 108 sites, and meshes that are about as dense. A learned potential proposed the defect's forms and the hops between them, some of several atoms at once, from 4.5 Å into the Al, where heights are negative, to 1.0 Å beyond the interface. The guest wasn't tried on the sites of the TiN or inside that, where it may lie lower. An optimiser of ours then relaxed on r²SCAN's forces the forms that might be lowest, and the forms and saddles of the lowest routes, aiming at 0.03 eV/Å, on 4 k-points and with a Gaussian smearing of 0.25 eV. Those runs had no spin. It passed by those of the host's hops that the potential, corrected by the case's DFT results, put about 0.3 eV or more under their route's top. Hops in which atoms pass from site to site in a ring round the cell were left out. Each relaxed hop was traced from end to end, in steps that move no atom by more than about 1 Å, so a short one may have no points but its ends and its top. No frequencies were calculated. Each energy is a single point on 28 k-points, with a search for lower electronic states, extrapolated from a smearing of 0.15 eV. There the program solves a few k-points and interpolates to the rest, and the search's trials take a coarser mesh. The other methods are such single points on r²SCAN's deciding structures, on 28 k-points, scaled to their own volume of Al: PBEsol (510 eV, lengths × 1.0048) and RPBE (510 eV, lengths × 1.0177). Lengths, charges and moments are r²SCAN's. A route is a chain of hops that carries F on without end, at least partly along the named direction, and its migration barrier is its highest point over that defect's lowest form. A guest and its vacancy or extra atom travel together, within about half the cell's width, so routes on which they part are left out. Each activation energy counts from the lowest state in its own cell, so where the interface binds the mover it can have a higher one than the crystal and still carry more. An activation energy adds the cost of forming that defect from the lowest state of F in the same cell, with the host's atoms taken from or given to the perfect crystal.", "known_errors": "In random cases without a gap, a second search, twice as hard and on another potential, changed the easiest direction's value by 0.03 eV on average (2% of the mean value), and by over 0.1 eV in 4 of 32, and the other direction's by 0.02 eV on average (1% of the mean value), and by over 0.1 eV in 3 of 32. In tests, mostly of metals' grain boundaries, a new search in a cell of about twice the area changed the easiest direction's value by 0.15 eV on average (8% of the mean value), and by over 0.1 eV in 7 of 12, and the other direction's by 0.13 eV on average (6% of the mean value), and by over 0.1 eV in 3 of 11. One ordered boundary or interface at 0 K isn't a real one, which is more disordered and has many routes.", "lab_check": "This sort missed its lab check, of activation energies along wires' interfaces. Differences between liners or caps were off by 0.39 eV, or 128% of their measured size. Real liners and caps are often amorphous, and ours are crystals.", "clean_interface": {"method": "r²SCAN", "surface_cells_of_wire_and_partner": [13, 12], "angle_between_their_shortest_lattice_vectors_deg": 16.1, "wire_strain_percent": 0, "partner_principal_strains_percent": [-1.7, -1.7], "wire_thickness_A": 13.9, "partner_thickness_A": 9.6, "wire_atoms_in_a_full_layer": 13, "wire_atoms_added_at_the_interface": -1, "wires_outer_layers": [{"atoms": 12, "spacing_from_the_partners_first_layer_A": 2.22}], "pairs_across_the_interface": {"Al-N": {"shortest_A": 3.73}, "Al-Ti": {"shortest_A": 2.75, "within_3.37_A": {"pairs_per_nm2": 40.1, "mean_A": 2.79}}}, "work_of_parting_one_layer_within_the_wire_J_m2": 1.79, "found_by": "learned potentials' searches over translations and the number of the wire's atoms, with the lowest forms relaxed in r²SCAN. The orientation and termination were chosen, and the interface was kept sharp."}, "doubts": ["Some of these results are doubtful; see the notes after them."], "in_the_perfect_crystal": [{"defect": "F on a site", "searched": {"PET-MAD": {"starts": 5, "forms": 1}, "r²SCAN": {"forms": 1}}, "forms": [{"form": "A", "F": {"neighbours_A": {"Al": [1.94, 1.94, 1.94]}, "next_atom_beyond_those_A": 3.23, "Voronoi_volume_A3": 14.9, "from_the_nearest_Al_site_A": 1.55}, "over_the_lowest_form_eV": {"r²SCAN": 0.0}}], "lowest_form_over_the_lowest_state_of_F_here_eV": {"r²SCAN": 0.0, "PBEsol": 0.0, "RPBE": 0.0}}, {"defect": "F in place of Al, with one Al vacancy", "searched": {"PET-MAD": {"starts": 20, "forms": 9, "paths": 251}, "r²SCAN": {"forms": 3, "paths": 5, "further_tops_looked_at": 5}}, "forms": [{"form": "A", "F": {"neighbours_A": {"Al": [1.83, 1.83]}, "next_atom_beyond_those_A": 3.18, "Voronoi_volume_A3": 18.3, "from_the_nearest_Al_site_A": 1.66}, "emptiest_Al_site_before_it_was_emptied": {"neighbours_A": {"Al": [2.82, 2.82, 2.82, 2.82, 2.82, 2.82, 2.82, 2.82, 2.82, 2.82, 2.82, 2.82]}, "next_atom_beyond_those_A": 3.99, "Voronoi_volume_A3": 15.9}, "nearest_atom_to_that_site_now_A": 1.66, "F_to_that_A": 1.66, "over_the_lowest_form_eV": {"r²SCAN": 0.0}}], "lowest_form_over_the_lowest_state_of_F_here_eV": {"r²SCAN": 0.1, "PBEsol": 0.21, "RPBE": 0.05}, "main_hops": [{"hop": 1, "between_forms": ["A", "A"], "atoms_that_move_A": [["Al", 2.83]], "Al_at_the_top": {"neighbours_A": {"F": [1.89]}, "next_atom_beyond_those_A": 2.55, "Voronoi_volume_A3": 18.1}, "top_over_its_two_ends_eV": {"r²SCAN": [1.01, 1.01]}, "top_over_the_lowest_form_eV": {"r²SCAN": 1.01}}], "lowest_route_in_any_direction": {"hops_in_a_repeat": 6, "repeat_A": 2.83, "highest_hop": 1, "migration_barrier_eV": {"r²SCAN": 1.01, "PBEsol": 0.84, "RPBE": 0.87}}}, {"defect": "F as an interstitial", "searched": {"PET-MAD": {"starts": 19, "forms": 1, "paths": 5}, "r²SCAN": {"forms": 1, "paths": 1}}, "forms": [{"form": "A", "F": {"neighbours_A": {"Al": [1.99, 2.0, 2.0, 2.0]}, "next_atom_beyond_those_A": 3.3, "Voronoi_volume_A3": 11.7}, "over_the_lowest_form_eV": {"r²SCAN": 0.0}}], "lowest_form_over_the_lowest_state_of_F_here_eV": {"r²SCAN": 0.3, "PBEsol": 0.15, "RPBE": 0.28}, "main_hops": [{"hop": 1, "between_forms": ["A", "A"], "atoms_that_move_A": [["F", 2.0]], "F_at_the_top": {"neighbours_A": {"Al": [1.79, 1.79]}, "next_atom_beyond_those_A": 2.63, "Voronoi_volume_A3": 11.7}, "top_over_its_two_ends_eV": {"r²SCAN": [0.57, 0.57]}, "top_over_the_lowest_form_eV": {"r²SCAN": 0.57}}], "lowest_route_in_any_direction": {"hops_in_a_repeat": 2, "repeat_A": 2.83, "highest_hop": 1, "migration_barrier_eV": {"r²SCAN": 0.57, "PBEsol": 0.49, "RPBE": 0.43}}}], "at_the_interface": [{"defect": "F on a site", "searched": {"PET-MAD": {"starts": 25, "forms": 9}, "r²SCAN": {"forms": 2}}, "forms": [{"form": "A", "F": {"height_A": -2.76, "neighbours_A": {"Al": [1.72]}, "next_atom_beyond_those_A": 2.77, "Voronoi_volume_A3": 16.9, "from_the_nearest_Al_site_A": 0.95}, "over_the_lowest_form_eV": {"r²SCAN": 0.0}}], "lowest_form_over_the_lowest_state_of_F_here_eV": {"r²SCAN": 0.0, "PBEsol": 0.0, "RPBE": 0.0}}, {"defect": "F in place of Al, with one Al vacancy", "searched": {"PET-MAD": {"starts": 216, "forms": 240, "paths": 617}, "r²SCAN": {"forms": 18, "paths": 14, "further_tops_looked_at": 26}}, "forms": [{"form": "A", "F": {"height_A": -2.83, "neighbours_A": {"Al": [1.79, 1.88]}, "next_atom_beyond_those_A": 3.15, "Voronoi_volume_A3": 19.2, "from_the_nearest_Al_site_A": 1.63}, "emptiest_Al_site_before_it_was_emptied": {"height_A": -3.52, "neighbours_A": {"Al": [2.73, 2.76, 2.77, 2.81, 2.81, 2.85, 2.85, 2.85, 2.86, 2.87, 2.88]}, "next_atom_beyond_those_A": 3.5, "Voronoi_volume_A3": 16.5}, "nearest_atom_to_that_site_now_A": 1.75, "F_to_that_A": 1.75, "over_the_lowest_form_eV": {"r²SCAN": 0.0}}, {"form": "B", "F": {"height_A": -2.86, "neighbours_A": {"Al": [1.8, 1.9]}, "next_atom_beyond_those_A": 3.0, "Voronoi_volume_A3": 18.7, "from_the_nearest_Al_site_A": 1.35}, "emptiest_Al_site_before_it_was_emptied": {"height_A": -3.47, "neighbours_A": {"Al": [2.72, 2.76, 2.81, 2.83, 2.84, 2.85, 2.86, 2.87, 2.87, 2.88, 2.97, 3.08]}, "next_atom_beyond_those_A": 3.96, "Voronoi_volume_A3": 16.5}, "nearest_atom_to_that_site_now_A": 1.86, "F_to_that_A": 1.86, "over_the_lowest_form_eV": {"r²SCAN": 0.07}}, {"form": "C", "F": {"height_A": -2.82, "neighbours_A": {"Al": [1.8, 1.95]}, "next_atom_beyond_those_A": 2.99, "Voronoi_volume_A3": 18.3, "from_the_nearest_Al_site_A": 1.22}, "emptiest_Al_site_before_it_was_emptied": {"height_A": -3.55, "neighbours_A": {"Al": [2.66, 2.77, 2.79, 2.79, 2.81, 2.82, 2.83, 2.84, 2.85, 2.87, 3.12, 3.34]}, "next_atom_beyond_those_A": 3.77, "Voronoi_volume_A3": 16.5}, "nearest_atom_to_that_site_now_A": 2.12, "F_to_that_A": 2.12, "over_the_lowest_form_eV": {"r²SCAN": 0.13}}, {"form": "D", "F": {"height_A": -2.84, "neighbours_A": {"Al": [1.81, 1.89]}, "next_atom_beyond_those_A": 2.99, "Voronoi_volume_A3": 18.5, "from_the_nearest_Al_site_A": 1.41}, "emptiest_Al_site_before_it_was_emptied": {"height_A": -3.52, "neighbours_A": {"Al": [2.73, 2.76, 2.77, 2.81, 2.81, 2.85, 2.85, 2.85, 2.86, 2.87, 2.88]}, "next_atom_beyond_those_A": 3.5, "Voronoi_volume_A3": 16.5}, "nearest_atom_to_that_site_now_A": 2.33, "F_to_that_A": 2.33, "over_the_lowest_form_eV": {"r²SCAN": 0.17}}, {"form": "E", "F": {"height_A": -2.82, "neighbours_A": {"Al": [1.8, 1.88]}, "next_atom_beyond_those_A": 2.9, "Voronoi_volume_A3": 18.2, "from_the_nearest_Al_site_A": 1.41}, "emptiest_Al_site_before_it_was_emptied": {"height_A": -3.55, "neighbours_A": {"Al": [2.66, 2.77, 2.79, 2.79, 2.81, 2.82, 2.83, 2.84, 2.85, 2.87, 3.12, 3.34]}, "next_atom_beyond_those_A": 3.77, "Voronoi_volume_A3": 16.5}, "nearest_atom_to_that_site_now_A": 2.36, "F_to_that_A": 2.57, "over_the_lowest_form_eV": {"r²SCAN": 0.43}}, {"form": "F", "F": {"height_A": -2.84, "neighbours_A": {"Al": [1.81, 1.88]}, "next_atom_beyond_those_A": 2.57, "Voronoi_volume_A3": 16.9, "from_the_nearest_Al_site_A": 1.27}, "emptiest_Al_site_before_it_was_emptied": {"height_A": -3.49, "neighbours_A": {"Al": [2.79, 2.79, 2.79, 2.85, 2.85, 2.85, 2.86, 2.86, 2.86, 2.89, 2.89, 2.89]}, "next_atom_beyond_those_A": 4.0, "Voronoi_volume_A3": 16.3}, "nearest_atom_to_that_site_now_A": 1.76, "F_to_that_A": 1.91, "host_atoms_well_off_their_sites": 8, "over_the_lowest_form_eV": {"r²SCAN": 0.55}}], "lowest_form_over_the_lowest_state_of_F_here_eV": {"r²SCAN": 0.15, "PBEsol": 0.26, "RPBE": 0.14}, "main_hops": [{"hop": 1, "between_forms": ["D", "E"], "atoms_that_move_A": [["F", 2.38]], "F_at_the_top": {"height_A": -2.5, "neighbours_A": {"Al": [1.82]}, "next_atom_beyond_those_A": 2.25, "Voronoi_volume_A3": 18.0}, "top_over_its_two_ends_eV": {"r²SCAN": [0.69, 0.43]}, "top_over_the_lowest_form_eV": {"r²SCAN": 0.86}}, {"hop": 2, "between_forms": ["one that isn't listed", "one that isn't listed"], "atoms_that_move_A": [["Al", 2.46]], "Al_at_the_top": {"height_A": -3.48, "neighbours_A": {"F": [1.89]}, "next_atom_beyond_those_A": 2.69, "Voronoi_volume_A3": 17.9}, "top_over_the_lowest_form_eV": {"r²SCAN": 0.94}}, {"hop": 3, "between_forms": ["F", "E"], "atoms_that_move_A": [["Al", 2.28], ["Al", 1.58], ["Al", 1.55], ["Al", 1.41], ["Al", 1.27], ["Al", 1.15], ["Al", 1.09]], "Al_at_the_top": {"height_A": -3.56, "neighbours_A": {"F": [1.87]}, "next_atom_beyond_those_A": 2.61, "Voronoi_volume_A3": 15.7}, "top_over_its_two_ends_eV": {"r²SCAN": [0.45, 0.57]}, "top_over_the_lowest_form_eV": {"r²SCAN": 1.0}}], "lowest_route_along_[-101]": {"highest_hop": 3, "migration_barrier_eV": {"r²SCAN": 1.0, "PBEsol": 0.8, "RPBE": 0.84}}, "lowest_route_along_[1-21]": {"highest_hop": 3, "migration_barrier_eV": {"r²SCAN": 1.0, "PBEsol": 0.8, "RPBE": 0.84}}}, {"defect": "F as an interstitial", "searched": {"PET-MAD": {"starts": 127, "forms": 41, "paths": 829}, "r²SCAN": {"forms": 13, "paths": 11, "further_tops_looked_at": 61}}, "forms": [{"form": "A", "F": {"height_A": -1.09, "neighbours_A": {"Al": [1.97, 2.01, 2.08], "Ti": [2.18]}, "next_atom_beyond_those_A": 2.96, "Voronoi_volume_A3": 12.6}, "over_the_lowest_form_eV": {"r²SCAN": 0.0}}, {"form": "B", "F": {"height_A": -1.06, "neighbours_A": {"Al": [1.95, 2.01, 2.15], "Ti": [2.16]}, "next_atom_beyond_those_A": 2.9, "Voronoi_volume_A3": 12.2}, "over_the_lowest_form_eV": {"r²SCAN": 0.01}}, {"form": "C", "F": {"height_A": -1.09, "neighbours_A": {"Al": [1.99, 2.01, 2.05], "Ti": [2.19]}, "next_atom_beyond_those_A": 2.82, "Voronoi_volume_A3": 12.3}, "over_the_lowest_form_eV": {"r²SCAN": 0.08}}, {"form": "D", "F": {"height_A": -2.55, "neighbours_A": {"Al": [1.74, 1.77]}, "next_atom_beyond_those_A": 2.55, "Voronoi_volume_A3": 13.2}, "over_the_lowest_form_eV": {"r²SCAN": 0.23}}, {"form": "E", "F": {"height_A": -1.85, "neighbours_A": {"Al": [1.88, 1.94, 2.01]}, "next_atom_beyond_those_A": 2.76, "Voronoi_volume_A3": 12.7}, "over_the_lowest_form_eV": {"r²SCAN": 0.28}}, {"form": "F", "F": {"height_A": -1.77, "neighbours_A": {"Al": [1.89, 1.96, 2.1]}, "next_atom_beyond_those_A": 2.5, "Voronoi_volume_A3": 12.8}, "over_the_lowest_form_eV": {"r²SCAN": 0.28}}, {"form": "G", "F": {"height_A": -2.66, "neighbours_A": {"Al": [1.8, 1.86]}, "next_atom_beyond_those_A": 2.23, "Voronoi_volume_A3": 12.6}, "over_the_lowest_form_eV": {"r²SCAN": 0.34}}, {"form": "H", "F": {"height_A": -2.48, "neighbours_A": {"Al": [1.75, 1.76]}, "next_atom_beyond_those_A": 2.6, "Voronoi_volume_A3": 12.8}, "over_the_lowest_form_eV": {"r²SCAN": 0.42}}], "lowest_form_over_the_lowest_state_of_F_here_eV": {"r²SCAN": 0.44, "PBEsol": 0.27, "RPBE": 0.49}, "main_hops": [{"hop": 1, "between_forms": ["B", "B"], "atoms_that_move_A": [["F", 2.93]], "F_at_the_top": {"height_A": -1.75, "neighbours_A": {"Al": [1.9, 1.9, 2.12]}, "next_atom_beyond_those_A": 2.83, "Voronoi_volume_A3": 12.5}, "top_over_its_two_ends_eV": {"r²SCAN": [0.53, 0.53]}, "top_over_the_lowest_form_eV": {"r²SCAN": 0.54}}, {"hop": 2, "between_forms": ["G", "E"], "atoms_that_move_A": [["F", 1.79]], "F_at_the_top": {"height_A": -2.41, "neighbours_A": {"Al": [1.79, 1.79]}, "next_atom_beyond_those_A": 2.59, "Voronoi_volume_A3": 12.4}, "top_over_its_two_ends_eV": {"r²SCAN": [0.25, 0.31]}, "top_over_the_lowest_form_eV": {"r²SCAN": 0.59}}, {"hop": 3, "between_forms": ["H", "B"], "atoms_that_move_A": [["F", 2.05]], "F_at_the_top": {"height_A": -2.47, "neighbours_A": {"Al": [1.79, 1.8]}, "next_atom_beyond_those_A": 2.49, "Voronoi_volume_A3": 12.3}, "top_over_its_two_ends_eV": {"r²SCAN": [0.22, 0.63]}, "top_over_the_lowest_form_eV": {"r²SCAN": 0.64}}, {"hop": 4, "between_forms": ["D", "F"], "atoms_that_move_A": [["F", 2.02]], "F_at_the_top": {"height_A": -2.39, "neighbours_A": {"Al": [1.81, 1.84]}, "next_atom_beyond_those_A": 2.48, "Voronoi_volume_A3": 12.1}, "top_over_its_two_ends_eV": {"r²SCAN": [0.43, 0.37]}, "top_over_the_lowest_form_eV": {"r²SCAN": 0.65}}], "lowest_route_along_[-101]": {"hops_in_a_repeat": 8, "repeat_A": {"[-101]": 2.82, "[1-21]": 9.79}, "highest_hop": 4, "migration_barrier_eV": {"r²SCAN": 0.65, "PBEsol": 0.48, "RPBE": 0.44}}, "lowest_route_along_[1-21]": {"hops_in_a_repeat": 8, "repeat_A": {"[-101]": 2.82, "[1-21]": 9.79}, "highest_hop": 4, "migration_barrier_eV": {"r²SCAN": 0.65, "PBEsol": 0.48, "RPBE": 0.44}}}], "result": {"in the perfect crystal": {"carried_in_r²SCAN_by": "F as an interstitial", "activation_energy_eV": {"r²SCAN": 0.86, "PBEsol": 0.64, "RPBE": 0.71}}, "along [-101]": {"carried_in_r²SCAN_by": "F as an interstitial", "activation_energy_eV": {"r²SCAN": 1.1, "PBEsol": 0.75, "RPBE": 0.92}}, "along [1-21]": {"carried_in_r²SCAN_by": "F as an interstitial", "activation_energy_eV": {"r²SCAN": 1.1, "PBEsol": 0.75, "RPBE": 0.92}}, "segregation_energy_eV_negative_if_bound": {"r²SCAN": -0.82, "PBEsol": -0.7, "RPBE": -0.74}, "easiest_top_over_the_lowest_state_in_the_perfect_crystal_eV": {"r²SCAN": 0.28, "PBEsol": 0.05, "RPBE": 0.18}, "easiest_direction_less_the_perfect_crystal_eV": {"r²SCAN": 0.23, "PBEsol": 0.12, "RPBE": 0.21}, "agreement": "The methods agree on the sign. In r²SCAN, PBEsol and RPBE the activation energy is higher along the interface. They span 0.11 eV, or 48% of the largest.", "with_the_segregation_energy_counted": {"about": "That difference plus the segregation energy is the change in the activation energy of the flux of F, while it's dilute and in equilibrium with the perfect crystal. A strongly bound one soon fills its sites, and then gains less.", "easiest_direction_less_the_perfect_crystal_eV": {"r²SCAN": -0.59, "PBEsol": -0.59, "RPBE": -0.53}, "agreement": "The methods agree on the sign. In r²SCAN, PBEsol and RPBE that flux has a lower activation energy along the interface. They span 0.06 eV, or 10% of the largest."}, "log10_rates": {"about": "The common logarithm of (kT/h) exp(−E/kT), per second, with that activation energy as E. The prefactor is assumed, and entropies and correlation are left out, so it may be off by a few powers of ten.", "at_100_C": {"easiest direction": {"r²SCAN": -2.0, "PBEsol": 2.8, "RPBE": 0.5, "spread": 4.8}, "perfect crystal": {"r²SCAN": 1.3, "PBEsol": 4.2, "RPBE": 3.3, "spread": 2.9}}, "at_400_C": {"easiest direction": {"r²SCAN": 4.9, "PBEsol": 7.5, "RPBE": 6.3, "spread": 2.6}, "perfect crystal": {"r²SCAN": 6.7, "PBEsol": 8.4, "RPBE": 7.8, "spread": 1.7}}}}, "structures": {"of": "F as an interstitial, at the interface, relaxed in r²SCAN", "cell_A": [[9.8873, 2.4465, 0.0], [-7.0623, 7.3394, 0.0], [0.0, 0.0, 23.5013]], "interface_at_z_A": 11.75, "symbols": "Al Al Al Al Al Al Al Al Al Al Al Al Al N N N N N N N N N N N N Ti Ti Ti Ti Ti Ti Ti Ti Ti Ti Ti Ti Al Al Al Al Al Al Al Al Al Al Al Al Al Al Al Al Al Al Al Al Al Al Al Al Al Al Al Al Al Al Al Al Al Al Al Al Al Al Al Al Al Al Al Al Al Al Al Al Al Al Al Al Al Al Al Al Al Al Al Al Al Al Al Al Ti Ti Ti Ti Ti Ti Ti Ti Ti Ti Ti Ti N N N N N N N N N N N N Ti Ti Ti Ti Ti Ti Ti Ti Ti Ti Ti Ti N N N N N N N N N N N N Ti Ti Ti Ti Ti Ti Ti Ti Ti Ti Ti Ti F", "lowest_form_A": [[5.38, 4.9, 22.44], [3.92, 7.62, 22.59], [9.14, 2.45, 22.59], [-1.91, 2.46, 22.46], [-3.24, 4.95, 22.46], [-4.95, 7.61, 22.44], [0.88, 2.62, 22.44], [-0.42, 4.86, 22.46], [-1.95, 7.2, 22.44], [3.79, 2.46, 22.42], [2.73, 5.01, 22.44], [1.13, 7.11, 22.59], [6.52, 2.1, 22.44], [-0.23, 4.52, 18.96], [-3.74, 8.15, 19.0], [2.59, 3.69, 19.0], [1.87, 6.55, 19.01], [-0.93, 7.37, 18.99], [5.45, 2.89, 19.0], [4.73, 5.71, 18.99], [8.29, 2.08, 19.01], [-2.31, 2.47, 18.96], [-3.04, 5.29, 18.96], [-5.85, 6.09, 19.01], [0.51, 1.65, 18.99], [-0.65, 2.91, 20.14], [-4.19, 6.48, 20.17], [2.17, 2.04, 20.16], [1.37, 4.91, 20.17], [-1.44, 5.74, 20.14], [4.96, 1.28, 20.16], [4.23, 4.07, 20.16], [0.68, 7.84, 20.14], [7.12, 3.33, 20.17], [-3.5, 3.64, 20.14], [3.51, 6.87, 20.14], [-6.95, 7.36, 20.14], [6.6, 4.08, 1.27], [5.2, 6.58, 1.3], [-6.13, 6.61, 1.34], [-0.47, 1.66, 1.29], [-1.87, 4.12, 1.28], [-3.3, 6.59, 1.27], [2.36, 1.7, 1.28], [0.99, 4.12, 1.26], [-0.44, 6.55, 1.29], [5.17, 1.65, 1.28], [3.81, 4.11, 1.29], [2.43, 6.55, 1.35], [0.92, 8.96, 1.35], [-4.68, 5.78, 3.59], [0.97, 0.89, 3.6], [-0.45, 3.31, 3.57], [-1.87, 5.77, 3.58], [-3.28, 8.22, 3.59], [2.37, 3.31, 3.6], [0.96, 5.74, 3.59], [-0.48, 8.21, 3.6], [5.18, 3.32, 3.59], [3.79, 5.75, 3.61], [2.37, 8.21, 3.6], [8.0, 3.32, 3.58], [6.6, 5.76, 3.58], [-3.28, 4.96, 5.9], [-4.69, 7.42, 5.91], [0.95, 2.53, 5.92], [-0.47, 4.94, 5.88], [-1.9, 7.41, 5.89], [3.77, 2.52, 5.95], [2.37, 4.94, 5.9], [0.94, 7.39, 5.83], [6.56, 2.53, 5.88], [5.19, 4.96, 5.92], [3.8, 7.42, 5.87], [9.43, 2.54, 5.86], [-1.88, 2.52, 5.9], [-1.88, 4.16, 8.26], [-3.28, 6.63, 8.25], [2.33, 1.74, 8.26], [0.97, 4.16, 8.25], [-0.45, 6.55, 8.1], [5.2, 1.66, 8.25], [3.81, 4.19, 8.28], [2.39, 6.62, 8.07], [0.93, 9.05, 8.01], [6.57, 4.15, 8.24], [5.21, 6.68, 8.2], [-6.14, 6.64, 8.13], [-0.53, 1.71, 8.22], [-0.26, 4.55, 10.64], [-3.8, 8.12, 10.64], [2.6, 3.59, 10.63], [2.08, 6.31, 10.65], [-1.21, 7.3, 10.59], [5.49, 2.91, 10.64], [4.79, 5.66, 10.65], [-5.87, 6.05, 10.68], [8.39, 2.42, 10.57], [-2.29, 2.6, 10.64], [-3.12, 5.25, 10.64], [0.57, 1.71, 10.65], [-4.21, 6.54, 12.87], [-0.68, 2.87, 12.87], [-1.39, 5.73, 12.86], [4.96, 1.25, 12.85], [2.15, 2.05, 12.87], [1.43, 4.9, 12.87], [0.73, 7.77, 12.85], [4.25, 4.1, 12.86], [3.56, 6.94, 12.88], [0.03, 0.02, 12.86], [7.08, 3.29, 12.86], [-3.51, 3.69, 12.88], [-2.56, 6.96, 14.03], [0.97, 3.28, 14.04], [0.26, 6.15, 14.02], [6.62, 1.65, 14.02], [3.79, 2.46, 14.04], [3.08, 5.31, 14.04], [2.37, 8.17, 14.02], [5.9, 4.5, 14.03], [-4.69, 4.91, 14.04], [1.67, 0.42, 14.04], [-1.15, 1.24, 14.03], [-1.86, 4.1, 14.03], [-3.04, 5.32, 15.25], [0.5, 1.65, 15.25], [-0.21, 4.51, 15.24], [-0.92, 7.36, 15.24], [3.32, 0.83, 15.25], [2.61, 3.69, 15.25], [1.9, 6.55, 15.24], [5.44, 2.87, 15.24], [4.73, 5.72, 15.25], [-5.87, 6.13, 15.24], [8.27, 2.06, 15.24], [-2.33, 2.46, 15.24], [-1.39, 5.73, 16.5], [2.14, 2.05, 16.51], [1.43, 4.91, 16.51], [0.73, 7.77, 16.51], [4.97, 1.24, 16.51], [4.26, 4.09, 16.51], [3.55, 6.94, 16.51], [7.09, 3.28, 16.51], [-3.51, 3.68, 16.5], [-4.22, 6.54, 16.51], [0.03, 0.01, 16.51], [-0.68, 2.87, 16.5], [-1.86, 4.09, 17.76], [-5.38, 7.75, 17.78], [0.97, 3.28, 17.78], [0.26, 6.14, 17.78], [-2.56, 6.95, 17.78], [3.79, 2.46, 17.78], [3.07, 5.32, 17.78], [6.62, 1.66, 17.77], [5.9, 4.5, 17.78], [-4.69, 4.9, 17.78], [2.38, 8.17, 17.78], [-1.15, 1.24, 17.78], [0.74, 7.76, 10.66]], "top_of_the_easiest_route_A": [[5.38, 4.9, 22.44], [3.92, 7.62, 22.59], [9.14, 2.45, 22.59], [-1.91, 2.46, 22.46], [-3.24, 4.95, 22.46], [-4.95, 7.61, 22.44], [0.88, 2.62, 22.44], [-0.42, 4.86, 22.46], [-1.95, 7.2, 22.44], [3.79, 2.46, 22.42], [2.73, 5.01, 22.44], [1.13, 7.11, 22.59], [6.52, 2.1, 22.44], [-0.23, 4.52, 18.96], [-3.74, 8.15, 19.0], [2.59, 3.69, 19.0], [1.87, 6.55, 19.01], [-0.93, 7.37, 18.99], [5.45, 2.89, 19.0], [4.73, 5.71, 18.99], [8.29, 2.08, 19.01], [-2.31, 2.47, 18.96], [-3.04, 5.29, 18.96], [-5.85, 6.09, 19.01], [0.51, 1.65, 18.99], [-0.65, 2.91, 20.14], [-4.19, 6.48, 20.17], [2.17, 2.04, 20.16], [1.37, 4.91, 20.17], [-1.44, 5.74, 20.14], [4.96, 1.28, 20.16], [4.23, 4.07, 20.16], [0.68, 7.84, 20.14], [7.12, 3.33, 20.17], [-3.5, 3.64, 20.14], [3.51, 6.87, 20.14], [-6.95, 7.36, 20.14], [6.56, 4.04, 1.26], [5.17, 6.54, 1.29], [-6.17, 6.57, 1.34], [-0.51, 1.63, 1.29], [-1.91, 4.08, 1.27], [-3.34, 6.54, 1.25], [2.32, 1.65, 1.28], [0.95, 4.08, 1.26], [-0.48, 6.5, 1.28], [5.14, 1.6, 1.27], [3.77, 4.06, 1.27], [2.39, 6.5, 1.35], [0.89, 8.92, 1.33], [-4.76, 5.7, 3.57], [0.88, 0.81, 3.61], [-0.53, 3.25, 3.56], [-1.94, 5.71, 3.56], [-3.36, 8.14, 3.57], [2.29, 3.23, 3.58], [0.88, 5.68, 3.58], [-0.55, 8.14, 3.59], [5.13, 3.24, 3.55], [3.72, 5.67, 3.58], [2.29, 8.14, 3.6], [7.93, 3.25, 3.58], [6.53, 5.7, 3.55], [-3.39, 4.88, 5.87], [-4.81, 7.31, 5.9], [0.82, 2.42, 5.9], [-0.58, 4.86, 5.88], [-1.98, 7.33, 5.9], [3.74, 2.45, 5.81], [2.26, 4.84, 5.87], [0.82, 7.3, 5.86], [6.49, 2.43, 5.9], [5.09, 4.86, 5.89], [3.68, 7.28, 5.83], [9.32, 2.44, 5.88], [-2.01, 2.44, 5.85], [-2.04, 4.07, 8.24], [-3.42, 6.51, 8.21], [2.42, 1.72, 7.97], [0.81, 4.0, 8.19], [-0.58, 6.42, 8.19], [5.08, 1.54, 8.3], [3.68, 4.09, 8.23], [2.23, 6.43, 8.08], [0.77, 8.87, 8.14], [6.38, 4.04, 8.23], [5.08, 6.53, 8.16], [-6.33, 6.35, 8.07], [-0.86, 1.61, 8.16], [-0.24, 4.55, 10.63], [-3.55, 8.14, 10.66], [2.56, 3.72, 10.67], [1.88, 6.54, 10.69], [-0.82, 7.45, 10.65], [5.48, 2.94, 10.65], [4.7, 5.68, 10.66], [-5.83, 5.98, 10.67], [8.36, 2.13, 10.66], [-2.3, 2.49, 10.61], [-2.99, 5.28, 10.62], [0.39, 1.74, 10.76], [-4.2, 6.56, 12.85], [-0.69, 2.9, 12.89], [-1.38, 5.76, 12.86], [5.01, 1.26, 12.88], [2.17, 2.07, 12.85], [1.44, 4.93, 12.88], [0.75, 7.79, 12.88], [4.27, 4.11, 12.87], [3.56, 6.94, 12.88], [0.04, 0.02, 12.87], [7.1, 3.3, 12.87], [-3.5, 3.7, 12.86], [-2.56, 6.97, 14.03], [0.98, 3.29, 14.03], [0.27, 6.15, 14.03], [6.64, 1.67, 14.04], [3.81, 2.47, 14.03], [3.09, 5.32, 14.04], [2.39, 8.18, 14.04], [5.92, 4.51, 14.03], [-4.68, 4.92, 14.03], [1.69, 0.43, 14.02], [-1.14, 1.25, 14.03], [-1.86, 4.12, 14.03], [-3.03, 5.33, 15.24], [0.51, 1.66, 15.24], [-0.2, 4.52, 15.25], [-0.91, 7.37, 15.25], [3.33, 0.84, 15.24], [2.62, 3.69, 15.25], [1.91, 6.55, 15.25], [5.45, 2.88, 15.25], [4.74, 5.73, 15.25], [-5.85, 6.14, 15.24], [8.28, 2.07, 15.25], [-2.32, 2.47, 15.25], [-1.39, 5.74, 16.5], [2.15, 2.06, 16.51], [1.44, 4.92, 16.51], [0.74, 7.78, 16.52], [4.97, 1.25, 16.52], [4.26, 4.1, 16.52], [3.56, 6.95, 16.52], [7.1, 3.29, 16.51], [-3.5, 3.69, 16.5], [-4.21, 6.54, 16.51], [0.04, 0.02, 16.51], [-0.67, 2.88, 16.5], [-1.86, 4.1, 17.76], [-5.38, 7.76, 17.78], [0.97, 3.28, 17.78], [0.26, 6.14, 17.78], [-2.56, 6.96, 17.77], [3.79, 2.46, 17.78], [3.07, 5.32, 17.78], [6.62, 1.66, 17.78], [5.91, 4.5, 17.78], [-4.69, 4.91, 17.78], [2.38, 8.17, 17.79], [-1.14, 1.24, 17.78], [1.43, 1.13, 9.36]]}, "notes_on_the_results": {"doubts": ["For F in place of Al, with one Al vacancy, at the interface: its highest hop along [-101] moves 7 atoms at once, by 10.3 Å in all, in a cell only 10.2 Å wide, so its barrier may depend on that width.", "For F in place of Al, with one Al vacancy, at the interface: its highest hop along [1-21] moves 7 atoms at once, by 10.3 Å in all, in a cell only 10.2 Å wide, so its barrier may depend on that width."]}, "run_times": ["search for forms and paths on the learned potential PET-MAD, 31 runs (107 to 162 atoms): 2 to 2,128 s each on 8 vCPUs (AMD EPYC, Intel Xeon).", "search for forms and paths on the learned potential PET-MAD, 2 runs (160 to 162 atoms): 6,217 to 10,190 s each on 16 vCPUs (AMD EPYC).", "force constants on the learned potential PET-MAD, from which DFT's optimiser starts, 21 runs (160 to 162 atoms): 46 to 272 s each on 8 vCPUs (AMD EPYC, Intel Xeon).", "r²SCAN relaxations of forms, paths and saddles in the DFT code, 28 runs (160 to 162 atoms): 11 to 184 s each on one H100.", "r²SCAN single point, with a search for lower electronic states, in the DFT code, 23 runs (160 to 162 atoms): 40 to 63 s each on one H100.", "PBEsol stresses of the perfect crystal, for its lattice, in the DFT code (1 atoms): 4 s on 16 vCPUs (AMD EPYC).", "PBEsol single point, with a search for lower electronic states, in the DFT code, 9 runs (107 to 162 atoms): 15 to 26 s each on one H100.", "RPBE stresses of the perfect crystal, for its lattice, in the DFT code (1 atoms): 4 s on 16 vCPUs (AMD EPYC).", "RPBE single point, with a search for lower electronic states, in the DFT code, 8 runs (160 to 162 atoms): 22 to 34 s each on one H100.", "r²SCAN relaxations of forms, paths and saddles in the DFT code, 10 runs (107 to 109 atoms): 70 to 325 s each on 8 vCPUs (AMD EPYC).", "r²SCAN single point, with a search for lower electronic states, in the DFT code (108 atoms): 18 s on one H200.", "PBEsol single point, with a search for lower electronic states, in the DFT code, 2 runs (107 to 108 atoms): 12 to 13 s each on one H200.", "RPBE single point, with a search for lower electronic states, in the DFT code, 3 runs (107 to 108 atoms): 12 to 16 s each on one H200.", "r²SCAN single point, with a search for lower electronic states, in the DFT code, 2 runs (107 atoms): 98 to 104 s each on 16 vCPUs (AMD EPYC).", "r²SCAN single point, with a search for lower electronic states, in the DFT code, 3 runs (108 to 109 atoms): 141 to 145 s each on 8 vCPUs (AMD EPYC).", "PBEsol single point, with a search for lower electronic states, in the DFT code, 3 runs (108 to 109 atoms): 65 to 68 s each on 8 vCPUs (AMD EPYC).", "RPBE single point, with a search for lower electronic states, in the DFT code, 3 runs (108 to 109 atoms): 78 to 82 s each on 8 vCPUs (AMD EPYC)."]}